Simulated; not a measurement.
{"formula": "NbPSe", "space_group": "Immm", "property": "plasma frequency and Fermi velocity", "method": {"name": "r²SCAN", "program": "The DFT code and BoltzTraP2 26.3.1", "known_error": "In our tests on 28 metals, its plasma frequencies missed the measured ones by 13% in the median and were mostly too high, most of all in the magnets Fe and FeSn, at 1.7 and 2.6 times the measured."}, "notes": ["BoltzTraP2 interpolated the bands from 306 irreducible k-points. The sums over the Fermi surface are at 300 K, without spin–orbit coupling. The plasma frequency is Drude's, unscreened. All electrons are taken to have one mean free path λ, which isn't calculated. Correlations that make electrons heavier are left out."], "values": {"plasma_frequency_eV": 2.95, "rms_fermi_velocity_1e5_m_per_s": 4.13, "resistivity_times_mean_free_path_1e-16_ohm_m2": 24.4, "lowest_plasma_frequency_eV": 2.19, "highest_plasma_frequency_eV": 3.37, "resistivity_times_mean_free_path_along_best_axis_1e-16_ohm_m2": 19.7, "resistivity_times_mean_free_path_along_worst_axis_1e-16_ohm_m2": 40.2}, "structure": {"cell": {"a": 3.515, "b": 4.834, "c": 12.423}, "sites": [["Nb", "4i", 0, 0, 0.3841], ["P", "4g", 0, 0.237, 0], ["Se", "4j", 0.5, 0, 0.2131]], "relaxed_in": "r²SCAN", "starting_structure": "a measured one from the Crystallography Open Database"}, "ground_state": {"method": "r²SCAN", "program": "dft", "energy_above_hull_meV_per_atom": 57, "magnetic_order": "none"}, "notes_on_the_results": {"notes": ["The plasma frequency is 3.37 eV along b, 3.15 along a and 2.19 along c, with a root mean square of 2.95.", "The resistivity times λ is 19.7 × 10⁻¹⁶ Ω m² along b, 21.0 along a and 40.2 along c, with a harmonic mean of 24.4."]}, "run_times": {"this_property": ["r²SCAN single point with band energies (6 atoms, 480 k-points, bands at 149 k-points): 15 s on 4 vCPUs (AMD EPYC).", "r²SCAN single point with band energies, 2 runs (6 atoms, 480 k-points): 5 s (bands at 306 k-points) and 7 s (bands at 320 k-points) on 16 vCPUs (AMD EPYC).", "BoltzTraP2, band interpolation and Boltzmann transport, 2 runs (6 atoms, 3 bands): 4 s (149 irreducible k-points) and 4 s (306 irreducible k-points) on 4 vCPUs (AMD EPYC).", "Together these used 4.7 vCPU-minutes."]}}